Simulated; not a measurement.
{"formula": "Ba3V2S7", "space_group": "P6_3", "property": "electric field gradients and quadrupole couplings", "method": {"name": "r²SCAN+rVV10", "program": "dft", "known_error": "In our tests on 74 crystals, none a known magnet or with a U, 83 quadrupole couplings lay typically 10% from the measured ones, but small ones can be far off, and in four salts with nearly degenerate d orbitals Fe's Mössbauer splittings were mostly 1.6 to 3 times too large."}, "notes": ["The gradients are for atoms at rest. Vzz is the tensor's principal value of largest size. A coupling is the size of eQVzz/h, for the isotope's tabulated quadrupole moment Q (Stone, IAEA, INDC(NDS)-0833, 2021). A site's number counts its element's sites in the structure's order.", "The remaining notes are on the crystal's structure and ground state.", "r²SCAN+rVV10 can choose the wrong magnetic order, or give one to a crystal that really has none."], "caution": "Some of these results are doubtful; see the notes after them.", "structure": {"cell": {"a": 11.106, "c": 5.941}, "sites": [["Ba", "6c", 0.1264, 0.3655, 0], ["V", "2a", 0, 0, 0.239], ["V", "2b", "1/3", "2/3", 0.5666], ["S", "2b", "1/3", "2/3", 0.209], ["S", "6c", 0.0685, 0.2021, 0.4884], ["S", "6c", 0.1262, 0.5967, 0.6871]], "relaxed_in": "r²SCAN+rVV10", "starting_structure": "a guess, made by putting other elements into another crystal's structure, and relaxing or resizing it with learned potentials"}, "values": {"sites": {"Ba": {"Vzz_1e21_V_per_m2": -9.95, "asymmetry": 0.94, "isotope": "137Ba", "quadrupole_coupling_size_MHz": 56.8, "highest_NQR_line_MHz": 32.3}, "V1": {"Vzz_1e21_V_per_m2": 2.75, "asymmetry": 0.43, "Vzz_axis": "at 40° to its shortest bond (to S)", "isotope": "51V", "quadrupole_coupling_size_MHz": 3.46, "highest_NQR_line_MHz": 0.727}, "V2": {"Vzz_1e21_V_per_m2": -0.191, "asymmetry": 0.24, "Vzz_axis": "along c (towards a neighbouring S)", "isotope": "51V", "quadrupole_coupling_size_MHz": 0.24, "highest_NQR_line_MHz": 0.051}, "S1": {"Vzz_1e21_V_per_m2": 0.78, "asymmetry": 0.04, "isotope": "33S", "quadrupole_coupling_size_MHz": 1.31, "highest_NQR_line_MHz": 0.654}, "S2": {"Vzz_1e21_V_per_m2": -5.75, "asymmetry": 0.27, "isotope": "33S", "quadrupole_coupling_size_MHz": 9.65, "highest_NQR_line_MHz": 4.88}, "S3": {"Vzz_1e21_V_per_m2": 1.55, "asymmetry": 0.81, "isotope": "33S", "quadrupole_coupling_size_MHz": 2.6, "highest_NQR_line_MHz": 1.43}}}, "ground_state": {"method": "r²SCAN+rVV10", "program": "dft", "energy_above_hull_meV_per_atom": 0, "magnetic_order": "ferromagnetic", "kind_of_order_is_decided_in_this_method": false}, "notes_on_the_results": {"notes": ["By Löwdin's projections, V1's d orbitals hold 3.64 electrons, and dxy + dx²−y² − (dxz + dyz)/2 − dz² is +0.21, with z along the axis of Vzz; V2's d orbitals hold 3.68 electrons, and dxy + dx²−y² − (dxz + dyz)/2 − dz² is −0.01, with z along the axis of Vzz. These counts move charge from anions to cations, so they compare only between sites with like neighbours, and to about 0.03 electron. A positive imbalance makes Vzz more positive, but uneven p orbitals, which aren't counted, often outweigh it.", "The gradients are those of the magnetic state, whose order, uneven filling of the orbitals or slight distortion can give a site a gradient or an asymmetry that the structure's symmetry forbids. Where it makes a site's atoms differ, the largest is given. Vzz runs from −9.95 to −9.16 at Ba and from −5.75 to −3.75 at S2. An NQR line leaves out the hyperfine field of that order, which would split it.", "Where the asymmetry is near 1, Vzz's sign and axis say little.", "The remaining notes are on the crystal's structure and ground state.", "The magnetic order is undecided, since the lowest states are too close to rank with confidence.", "A distortion to a lower symmetry shifts atoms by up to 0.02 Å, which is averaged out in the structure that is given.", "Calculated moments can open a gap as narrow as this crystal's in one that is really a metal, as r²SCAN's do in TaSe₂, though a real gap may also be wider."]}, "run_times": {"this_property": ["r²SCAN+rVV10 single point with electric field gradients (24 atoms, 64 k-points, spin-polarised): 2.2 min on 16 vCPUs (AMD EPYC).", "r²SCAN+rVV10 single point (24 atoms, 64 k-points, spin-polarised): 2.2 min on 16 vCPUs (AMD EPYC).", "Together these used 70 vCPU-minutes."]}}